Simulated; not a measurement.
{"step": "AlH(Cp)* → AlH* + (Cp)*", "abbreviations": {"Cp": "cyclopentadienyl, C5H5"}, "face": "Ni₂Al₃(10-11)", "about": "Part of a network of reactions for the thermal atomic layer deposition of Ni2Al3 on itself. The slab was cut from the crystal at rev-vdW-DF2's lattice (a = 4.023, c = 4.895 Å), and is 8.5 Å thick, with its lowest 56% of atoms held and Al outermost. In rev-vdW-DF2 it had the lowest surface energy of 27 endings of 9 low-index faces that aren't polar, each in its smallest cell, at chemical potentials midway between those of the film's equilibria with its two neighbouring solids. In rev-vdW-DF2's tests of this slab with Cl, CO and an adatom, a finer k-mesh than the energies' moved an energy of adsorption by up to 0.01 eV (0.9%), a wider cell (where the site was the same) by 0.01 eV (0.9%), and more held layers by 0.04 eV (2.9%), where the percentages are of those energies' mean size.", "method": "Plane-wave PAW DFT in our DFT code. rev-vdW-DF2 made the structures and vibrations, from starts that learned potentials proposed, and r²SCAN+rVV10, optB88-vdW and RPBE are single points on those structures. optB88-vdW is close kin to rev-vdW-DF2, so their agreement shows little, and RPBE has no dispersion, so it binds large fragments too weakly. A star marks what is adsorbed. Each fragment is alone in its cell on a clean face, where a film that grows is crowded and rough. Energies are electronic, with no zero-point energy unless they say so. The slab is Al60Ni30, with its lowest 50 atoms held, in a cell of 1.21 nm² by 25 Å, with a dipole correction. Its k-mesh is 2×2 shifted for structures and 3×3 for energies, which are extrapolated from a Gaussian smearing of 0.2 eV. Each energy had a search for lower electronic states. rev-vdW-DF2's also tested for a magnet, and the other methods have spin only where it found one. Wavenumbers are with the slab held still, so by the reduced mass the stretch of a bond to one of its atoms is too low, by up to about half where that atom is much the lighter. Reactants and products are each at their lowest found, and apart, from runs that aren't among those timed here. Atoms count as bonded within 1.22 times the sum of their covalent radii plus 0.1 Å, and hollows of different stacking aren't told apart.", "search": "The learned potential PET-MAD began 32 scans, and refined the lowest, which it also tried at 24 other places. Another learned potential climbed from 32 copies of the lowest tops. DFT tried 3 of the lowest paths, and a lower one may exist. Moves between sites and conformers are taken to be faster than the step. One calculator jumped between all these structures, which is the likely cause of any warning on its trajectory's energy.", "known_errors": ["Against 15 barriers of small molecules on Ru, Rh, Ir and NiAl, derived from measurements (three are those of functionals that match molecular beams, one of them RPBE), the mean absolute error was 0.41 eV (46% of the mean size) in rev-vdW-DF2, 0.50 (55%) in r²SCAN+rVV10, 0.35 (39%) in optB88-vdW and 0.16 (18%) in RPBE. On average rev-vdW-DF2 put the 7 from the gas 0.56 eV (77%) too low, the 5 splittings on the surface 0.29 eV (31%) too low and the 3 recombinations 0.28 eV (22%) too high. In rev-vdW-DF2, 29 differences between them of over 0.2 eV (0.87 on average) were 58% off, and 86% had the right sign. So rev-vdW-DF2 missed our pass mark (0.2 eV and 25%, with differences under 50% off and 85% right in sign). RPBE met it. Trends between faces are barely tested. No measured case had a halogen, a precursor or a large ligand, or was on Mo or a silicide.", "In all 26 whole reactions that were checked against tabulated enthalpies (of metal halides, carbonyls and RuO₄), all four methods put the way from the gaseous precursor to the film too far uphill, by a mean 1.6 to 1.9 eV a molecule (47% to 57% of the mean size). Their spread doesn't show this error, and how it's shared among the steps is unknown.", "A random 162 steps were searched again on PET-MAD alone, about three times as hard and from another seed. In rev-vdW-DF2 its top was over 0.1 eV lower (about 14% of a typical barrier) in 24, and that much higher in 11. Only 10 of the lower ones were converged saddles that lead to the products, and those were at most 0.5 eV lower.", "As a test of the program alone, VASP made r²SCAN+rVV10 single points on the same structures for 1099 steps of smaller fragments without spin. Its barriers differed from our DFT code's by a mean 0.004 eV (0.6% of their mean size), and by at most 0.03."], "outcome": "The top is a saddle that was converged on DFT's forces, with a negative curvature along its mode. DFT relaxations from its two sides gave the structures before and after it. Those could stop at 0.05 eV/Å, so either may be a shelf and no true minimum.", "top_above_the_reactants_eV": {"rev-vdW-DF2": 0.34, "r²SCAN+rVV10": 0.47, "optB88-vdW": 0.35, "RPBE": 0.38, "range": "0.13 eV, 34% of their mean size (0.13 eV without RPBE)"}, "reaction_energy_eV": {"rev-vdW-DF2": -0.61, "r²SCAN+rVV10": -0.59, "optB88-vdW": -0.63, "RPBE": -0.62, "range": "0.04 eV, 7% of their mean size (0.04 eV without RPBE)", "signs": "agree"}, "rates": {"about": "By transition-state theory, at kT/h over the highest in free energy of the top and the two sides, with no tunnelling, diffusion or count of equivalent paths. Where two fragments meet, a constant is per site, and is to be multiplied by both coverages. The adsorbate's atoms vibrate harmonically on a rigid slab, with imaginary modes and those under 50 cm⁻¹ raised to that, which understates the entropy of what is loosely bound.", "°C": [200, 300, 400], "forward": {"rev-vdW-DF2_zero_point_change_to_the_top_eV": -0.05, "rev-vdW-DF2_prefactor_over_the_top_at_300_°C_per_s": "4.0e+12", "log10_rate_constant_per_s": {"rev-vdW-DF2": [9.5, 10.1, 10.5], "r²SCAN+rVV10": [8.1, 8.9, 9.5], "optB88-vdW": [9.4, 10.0, 10.4], "RPBE": [9.1, 9.7, 10.2], "range": [1.4, 1.2, 1.0], "range_without_RPBE": [1.4, 1.2, 1.0]}}, "backward": {"rev-vdW-DF2_zero_point_change_to_the_top_eV": -0.03, "rev-vdW-DF2_prefactor_over_the_top_at_300_°C_per_s": "3.4e+12", "log10_rate_constant_per_s": {"rev-vdW-DF2": [2.8, 4.5, 5.7], "r²SCAN+rVV10": [1.6, 3.5, 4.9], "optB88-vdW": [2.4, 4.2, 5.4], "RPBE": [2.3, 4.1, 5.3], "range": [1.2, 1.0, 0.8], "range_without_RPBE": [1.2, 1.0, 0.8]}}}, "in_rev-vdW-DF2": {"apart": {"AlH(Cp)*": "Al to 4 Al; C to 1 Al (×2); H to 1 Al", "AlH*": "Al to 4 Al", "(Cp)*": "C to 1 Al (×3)"}, "along_the_path": {"before": {"eV_against_the_top_on_the_structures_mesh": -0.07, "parting_Al1–C2_Å": 2.1, "bonded": "Al to 3 Al; C to 1 Al (×2); H to 1 Al"}, "top": {"eV_against_the_top_on_the_structures_mesh": 0.0, "parting_Al1–C2_Å": 2.31, "bonded": "Al to 3 Al; C to 1 Al (×3); H to 1 Al"}, "after": {"eV_against_the_top_on_the_structures_mesh": -0.39, "parting_Al1–C2_Å": 3.77, "bonded": "Al to 4 Al; C to 1 Al (×3); H to 1 Al"}}, "at_the_top": {"bonds_to_the_slab_Å": {"Al1–Al(s)": [2.56, 2.6, 2.94], "C4–Al(s)": [2.08], "C6–Al(s)": [2.04], "C8–Al(s)": [2.23], "H12–Al(s)": [1.84]}, "own_bonds_Å": {"Al1–C2": 2.31, "C2–C4": 1.54, "C4–C6": 1.57, "C6–C8": 1.53, "C2–C10": 1.42, "C8–C10": 1.41, "Al1–H12": 1.77}, "bader_charge_e": -2.09, "bader_charges_e": {"Al1": 0.66, "C2": -0.4, "C4": -0.55, "C6": -0.57, "C8": -0.42, "C10": -0.04}, "work_function_eV": {"clean": 3.87, "with_it": 3.66}, "largest_move_of_a_slab_atom_Å": 0.39, "wavenumbers_cm-1": "122i 107 141 159 182 218 255 285 344 523 540 558 597 685 745 800 825 856 906 923 945 959 1009 1034 1046 1144 1155 1192 1235 1327 1398 2860 2933 2982 3001 3058", "structure_Å": "Al1 0.00 0.00 1.93; C2 1.03 1.84 2.86; H3 0.39 1.66 3.74; C4 1.01 3.23 2.20; H5 0.48 3.95 2.85; C6 2.53 3.61 2.05; H7 2.84 4.31 2.85; C8 3.25 2.27 2.23; H9 4.32 2.25 2.49; C10 2.37 1.40 2.91; H11 2.69 0.47 3.39; H12 1.04 -1.43 1.87; Al(s) 0.88 0.91 -0.34; Al(s) 1.60 -1.68 0.13; Al(s) -1.81 0.20 0.14; Al(s) 0.23 3.48 0.29; Al(s) 2.97 4.37 0.20; Al(s) 3.50 1.50 0.16"}}, "run_times": ["a search for a fragment's poses with the learned potential PET-MAD (102 atoms): 811 s on 16 vCPUs (AMD EPYC).", "a search for a step's saddles with the learned potential PET-MAD (102 atoms): 2,186 s on 16 vCPUs (AMD EPYC).", "rev-vdW-DF2 search for a saddle and its ends in our DFT code, with the learned potential PET-MAD choosing the steps, 2 runs (102 atoms): 436 to 737 s each on 16 vCPUs (AMD EPYC, Intel Xeon).", "rev-vdW-DF2 relaxation of a slab in our DFT code (90 atoms): 31 s on 16 vCPUs (AMD EPYC).", "rev-vdW-DF2 single point on a slab in our DFT code, with a search for lower electronic states, 3 runs (90 to 102 atoms): 43 to 1,180 s each on 16 vCPUs (Intel Xeon).", "r²SCAN+rVV10 single point on a slab in our DFT code, with a search for lower electronic states, 2 runs (90 to 102 atoms): 135 to 311 s each on 16 vCPUs (AMD EPYC, Intel Xeon).", "optB88-vdW single point on a slab in our DFT code, with a search for lower electronic states, 2 runs (90 to 102 atoms): 32 to 59 s each on 16 vCPUs (AMD EPYC, Intel Xeon).", "RPBE single point on a slab in our DFT code, with a search for lower electronic states, 2 runs (90 to 102 atoms): 42 to 53 s each on 16 vCPUs (AMD EPYC, Intel Xeon).", "searches for saddles and their ends with a learned potential, and not DFT (102 atoms): 9 s on one shared H100.", "rev-vdW-DF2 force constants of an adsorbate by finite differences in our DFT code, 2 runs (102 atoms): 674 to 959 s each on 16 vCPUs (Intel Xeon)."]}